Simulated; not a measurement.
{"formula": "Fr2Hg3Ge2S8", "space_group": "P-1", "property": "electric field gradients and quadrupole couplings", "method": {"name": "r²SCAN+rVV10", "program": "dft", "known_error": "These runs use's own PAW data, which differ from the ground state's."}, "notes": ["The gradients are for atoms at rest. Vzz is the tensor's principal value of largest size. A coupling is the size of eQVzz/h, for the isotope's tabulated quadrupole moment Q (Stone, IAEA, INDC(NDS)-0833, 2021). A site's number counts its element's sites in the structure's order.", "Spin–orbit coupling is left out, which can move the gradients at and beside Hg. In our tests it moved some heavy elements' by next to nothing, and Bi's in Bi₂Se₃ by over half.", "The remaining notes are on the crystal's structure and ground state.", "Nearly all the compounds of Fr from which the hull is built are copies of like elements' compounds, so a missing competing phase is likelier than usual.", "The gap in r²SCAN+rVV10 is typically 20 to 30% too narrow, by our tests."], "caution": "Some of these results are doubtful; see the notes after them.", "values": {"sites": {"Fr": {"Vzz_1e21_V_per_m2": -9.44, "asymmetry": 0.89}, "Hg1": {"Vzz_1e21_V_per_m2": -72.5, "asymmetry": 0.15, "Vzz_axis": "along b (towards a neighbouring S)", "isotope": "201Hg", "quadrupole_coupling_size_MHz": 678, "highest_NQR_line_MHz": 340}, "Hg2": {"Vzz_1e21_V_per_m2": 43.8, "asymmetry": 0.66, "Vzz_axis": "at 84° to its shortest bond (to S)", "isotope": "201Hg", "quadrupole_coupling_size_MHz": 410, "highest_NQR_line_MHz": 219}, "Ge": {"Vzz_1e21_V_per_m2": 2.37, "asymmetry": 0.7, "isotope": "73Ge", "quadrupole_coupling_size_MHz": 11.3, "highest_NQR_line_MHz": 1.8}, "S1": {"Vzz_1e21_V_per_m2": -17.2, "asymmetry": 0.45, "isotope": "33S", "quadrupole_coupling_size_MHz": 28.8, "highest_NQR_line_MHz": 14.9}, "S2": {"Vzz_1e21_V_per_m2": -15.5, "asymmetry": 0.64, "isotope": "33S", "quadrupole_coupling_size_MHz": 26.0, "highest_NQR_line_MHz": 13.9}, "S3": {"Vzz_1e21_V_per_m2": 12.0, "asymmetry": 0.53, "isotope": "33S", "quadrupole_coupling_size_MHz": 20.1, "highest_NQR_line_MHz": 10.5}, "S4": {"Vzz_1e21_V_per_m2": -15.6, "asymmetry": 0.6, "isotope": "33S", "quadrupole_coupling_size_MHz": 26.3, "highest_NQR_line_MHz": 13.9}}}, "structure": {"cell": {"a": 6.633, "b": 7.838, "c": 9.102, "alpha": 107.71, "beta": 92.42, "gamma": 107.71}, "sites": [["Fr", "2i", 0.3935, 0.546, 0.755], ["Hg", "1a", 0, 0, 0], ["Hg", "2i", 0.1931, 0.9293, 0.6155], ["Ge", "2i", 0.2339, 0.8379, 0.2378], ["S", "2i", -0.0013, 0.7063, 0.016], ["S", "2i", 0.1732, 0.6508, 0.3821], ["S", "2i", 0.2108, 0.1177, 0.3738], ["S", "2i", 0.4511, 0.1298, 0.8463]], "relaxed_in": "r²SCAN+rVV10", "starting_structure": "a guess, made by putting other elements into another crystal's structure, with its cell estimated from like compounds, by learned potentials and a fit to DFT's volumes"}, "ground_state": {"method": "r²SCAN+rVV10", "program": "dft", "energy_above_hull_meV_per_atom": 0, "magnetic_order": "none"}, "notes_on_the_results": {"notes": ["We haven't compared a gradient at Fr, Hg1 and Hg2 with measurement, so the known error doesn't cover it.", "Where the asymmetry is near 1, Vzz's sign and axis say little."]}, "run_times": {"this_property": ["r²SCAN+rVV10 single point with electric field gradients (15 atoms, 100 k-points): 64 s on 4 vCPUs (Intel Xeon)."]}}